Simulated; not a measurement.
{"formula": "Sr2InNbO6", "space_group": "P2_1/c", "property": "point defect", "of": {"defect": "O vacancy", "site": ["O", "4e", 0.2579, 0.7257, 0.4623]}, "method": {"name": "DD-RSH-CAM supercell at one k-point, with the atoms held where r²SCAN left them after a search in PBEsol, and corrected for its size, with a higher spin's energy counted from its closed shell's by a second code", "program": "VASP 6.6.1, with our DFT code for the band gap and the permittivities, our DFT code for the energy of a higher spin against its closed shell, and pydefect 0.10.1 for the correction", "known_error": "Seven anion vacancies' levels were 0.2 eV from measured ones on average. None of those checks against measurement had a state whose energy was counted from its closed shell's by a second code, as one is here."}, "notes": ["The remaining notes are on the crystal's structure and ground state.", "In a wide-gap oxide of Ti, V, Nb, Ta, Mo or W, the gap in r²SCAN is typically 0 to 15% below the measured edge of absorption, by our tests."], "caution": "Some of these results are doubtful; see the notes after them.", "values": {"host_band_gap_eV": 6.54, "stable_charges": [2, 1, 0, -1, -2], "transition_levels": [{"charges": "+2/+1", "above_valence_band_eV": 4.04, "below_conduction_band_eV": 2.5}, {"charges": "+1/0", "above_valence_band_eV": 4.08, "below_conduction_band_eV": 2.46}, {"charges": "0/-1", "above_valence_band_eV": 5.06, "below_conduction_band_eV": 1.47}, {"charges": "-1/-2", "above_valence_band_eV": 5.64, "below_conduction_band_eV": 0.9}]}, "structure": {"cell": {"a": 5.734, "b": 5.769, "c": 9.947, "beta": 125.29}, "sites": [["Sr", "4e", 0.2435, 0.0303, 0.7496], ["In", "2a", 0, 0, 0], ["Nb", "2d", 0.5, 0, 0.5], ["O", "4e", 0.1909, 0.206, 0.4646], ["O", "4e", 0.2579, 0.7257, 0.4623], ["O", "4e", 0.33, 0.0162, 0.2605]], "relaxed_in": "r²SCAN", "starting_structure": "a measured one from the Crystallography Open Database"}, "ground_state": {"method": "r²SCAN", "program": "our DFT code", "energy_above_hull_meV_per_atom": 0, "magnetic_order": "none"}, "notes_on_the_results": {"notes": ["Charges from +2 to −2 were calculated, in a supercell of 80 atoms whose images lie 11.5 Å apart. There, at one mean-value k-point, away from Γ, VASP relaxed 15 defect structures with PBEsol, and then, with r²SCAN, the best at each charge that the defect held. A relaxation stops, often at its first step in the second functional, once it is predicted to gain under 4 meV more in the first or 8 meV in the second, and that gain is counted. One that runs out of steps may have up to 50 meV left. The size correction (after Kumagai and Oba) uses a static permittivity of 23 to 26 by axis. Of three sites it is on the one that is lowest at a charge of +2, by 0.02 and 0.05 eV in PBEsol. Its other charges were started only there, and on another site its levels may differ.", "VASP then ran DD-RSH-CAM on five of the defect's structures and on the perfect cell, with the atoms held. Those are the states that were stable in r²SCAN or might become so, and the hybrid hasn't tested any other charge. The valence-band top is the perfect cell's highest level, moved by r²SCAN's step from its k-point to the true top, and the gap of 6.5 eV is DD-RSH-CAM's by our DFT code. DD-RSH-CAM's share of exact exchange falls from 100% at short range to 23% at long range, which is the inverse of the crystal's electronic permittivity, and is half way between at 0.3 Å. Where a band edge is made of d levels whose shell isn't full, DD-RSH-CAM's gap can be far too wide: by 1 to 3 eV in the monoxides from MnO to NiO (Liu et al., 2020, J. Phys.: Condens. Matter 32, 015502). In our tests it is 0.7 eV too wide in TiO₂, whose shell is empty, and in LiCoO₂, whose cobalt has no moment, it is 6.5 eV where HSE06 gives 4.2.", "As the Fermi level rises through the gap, the defect's charge goes from +2 to +1, then 0, then −1, then −2. (+2/+1) lies 4.04 eV above the valence-band top and 2.50 eV below the conduction-band bottom. (+1/0) lies 4.08 eV above the valence-band top and 2.46 eV below the conduction-band bottom. (0/−1) lies 5.06 eV above the valence-band top and 1.47 eV below the conduction-band bottom. (−1/−2) lies 5.64 eV above the valence-band top and 0.90 eV below the conduction-band bottom.", "At a charge of +2, its nearest Nb (at first 1.99 Å away) moves about 0.2 Å outwards, and its nearest In (at first 2.16 Å away) moves about 0.15 Å outwards. At a charge of +1, with one unpaired electron and 32% of the atoms' spin on one In, its nearest Nb (at first 1.99 Å away) moves about 0.15 Å outwards, and its nearest In (at first 2.16 Å away) moves about 0.1 Å inwards. At a charge of 0, its nearest Nb (at first 1.99 Å away) moves about 0.05 Å outwards, and its nearest In (at first 2.16 Å away) moves about 0.5 Å inwards. At a charge of −1, with one unpaired electron and 82% of the atoms' spin on one Nb, its nearest Nb (at first 1.99 Å away) moves about 0.1 Å inwards, and its nearest In (at first 2.16 Å away) moves about 0.55 Å inwards. At a charge of −2, with two unpaired electrons and 72% of the atoms' spin on one Nb, its nearest Nb (at first 1.99 Å away) moves about 0.25 Å inwards, and its nearest In (at first 2.16 Å away) moves about 0.7 Å inwards.", "Where a closed shell's last filled and first empty orbitals lay close in energy and were at least partly localised, our DFT code relaxed it in r²SCAN both without spin and as a triplet. For the charge of −2, where they lay 0.30 eV apart, the triplet was then relaxed in VASP too, and there it lies 0.38 eV lower than the closed shell, and so takes its place. Our DFT code then ran DD-RSH-CAM on both spins, each held at its own structure in r²SCAN. The higher spin's energy is VASP's for the closed shell plus our DFT code's difference, and its atoms' spins are our DFT code's, by Hirshfeld's partition. In DD-RSH-CAM the triplet at −2 is 0.79 eV lower than the closed shell, and takes its place. No state with opposed spins and no net moment was sought.", "At a charge of −2, DD-RSH-CAM leaves a force of 0.8 eV/Å, net of any in the perfect cell, on an atom, so that state might gain up to some tenths of an eV by relaxing.", "Each charge's spin was chosen at a k-point that splits degenerate levels, and in PBEsol unless another came close there or a triplet was run as above, so a higher one may be the true one.", "The charge +1 is stable by only 0.02 eV, which is within this method's error, so it may not be stable at all. In the study in r²SCAN, the last electron at a charge of −2 is bound hardly more deeply, if at all, than one that traps itself in the perfect crystal, which gains 0.60 eV with its self-interaction avoided. So it may belong or pass to the host, and that charge may not be stable.", "The remaining notes are on the crystal's structure and ground state.", "Learned potentials relaxed some other structures of this formula and put them higher, and DFT didn't calculate them, so one may still be lower."]}, "run_times": {"this_property": ["Our DFT code, r²SCAN DFPT permittivity and Born charges with their ground state (20 atoms, 36 k-points, further k-points of its own for the field's response): 18 s on 16 vCPUs (AMD EPYC).", "Our DFT code, RPA@r²SCAN dielectric matrix at one q-point with its ground state (20 atoms, 2 k-points, 1,120 empty bands, 150 eV screening cutoff): 29 s on 16 vCPUs (AMD EPYC).", "Our DFT code, DD-RSH-CAM single point (20 atoms, 24 k-points): 54 s on 16 vCPUs (AMD EPYC).", "Our DFT code, DD-RSH-CAM's screened stand-in single point with band energies (20 atoms, 24 k-points, bands at 5 k-points): 1.9 min on 16 vCPUs (AMD EPYC).", "Our DFT code, r²SCAN single point (20 atoms, 36 k-points): 15 s on 4 vCPUs (AMD EPYC).", "Our DFT code, HSE06 single point with band energies (20 atoms, 24 k-points, bands at 5 k-points): 77 s on 16 vCPUs (AMD EPYC).", "Our DFT code, r²SCAN single point with band energies (20 atoms, 64 k-points, bands at 4 k-points): 15 s on 4 vCPUs (AMD EPYC).", "Our DFT code, r²SCAN DFPT Γ-point phonons, permittivity and Born charges with their ground state (20 atoms, 36 k-points, further k-points of its own for the field's response): 1.8 min on 16 vCPUs (Intel Xeon).", "pydefect, finite-size charge corrections, 23 runs: 2 to 3 s each on 4 vCPUs, summing to 59 s.", "Our DFT code, r²SCAN relaxation of a supercell's atoms, to compare its spins, 2 runs (79 atoms, 1 k-point): 5.5 min (5 steps) and 13 min (spin-polarised, 6 steps) on 4 vCPUs (Intel Xeon).", "Our DFT code, DD-RSH-CAM single point of a supercell, to compare its spins, 2 runs (79 atoms, 1 k-point): 13 min and 23 min (spin-polarised) on 4 vCPUs (Intel Xeon).", "Its runs, timed or not, include those on the perfect crystal, and the semilocal search for the defect's structures."]}}